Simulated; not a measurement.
{"material": "amorphous Si₇₂H₂₈ at 2.238 g/cm³", "family": "covalent amorphous films", "design": {"base": "Si", "second": "H", "second_percent": 28, "third": null, "third_percent": 0, "fourth": null, "fourth_percent": 0, "packing": 102}, "nominal_atomic_percent": {"H": 28.0, "Si": 72.0}, "method": "One cell of this glass, which learned potentials quenched from the melt and DFT then relaxed. One cell's values scatter about the glass's. Springs hindered gas molecules from forming while it was hot, and where there is Si they also hinder any O from bonding to C or H. The density is an input. So fast a quench leaves far more dangling bonds than a real film has, and the composition may really crystallise or unmix. VASP then calculated the cells in r²SCAN+rVV10 at one k-point, without spin. A cell counts as relaxed if no force is over 0.15 eV/Å. A learned potential proposes how the ions follow a strain or a field, and directions in which it slides are pinned. That can leave one cell's modulus a fifth too high. The moduli are Voigt's averages, an upper bound. Neighbours are counted within 0.4 Å of the sum of their covalent radii but not across four-membered rings, and their means are over the atoms other than hydrogen. The mean bond length averages each kind of bond's median, and leaves out bonds to hydrogen. The formation energy is from the elements' crystals and molecules, whose runs had their own cutoff and k-meshes, with no correction. The electrons' responses are plain r²SCAN's. The spectrum is of independent electrons on a finer mesh, with the empty bands raised by HSE06's shift. The index is at 633 nm, from ε∞ in a finite field, with that spectrum's dispersion. A defect's absorption can pull a cell's index below √ε∞.", "check_against_measurements": {"summary": "Against measurements on deposited films, at their measured densities, this method's mean error, and its root-mean-square error in a change, were: Young's modulus 15% high and 31% (9 cases, and 4 with no value); index 31% high and 76% (10 cases, and 7 with no value); dielectric constant κ 4% low and 23% (13 cases, and 1 with no value). Over amorphous materials of all sorts, they were 1% high and 2% for 50 bond lengths, and 1% high and 13% for 53 coordination numbers. The index did no better than predicting no change. No formation energy or thermal conductivity was compared.", "properties": {"Young's modulus": {"bar": "missed, with an error in a change of 31%, against a bar of 22% and 143% for predicting no change", "least_change_taken_as_resolved": "37%"}, "dielectric constant κ": {"bar": "missed, with an error in a change of 23%, against a bar of 15% and 40% for predicting no change", "least_change_taken_as_resolved": "27%"}, "mean bond length": {"bar": "missed, with an error in a change of 2.7% among films, against a bar of 2% and 22% for predicting no change", "least_change_taken_as_resolved": "4%"}, "mean coordination number": {"bar": "missed, with an error in a change of 13% (15% among films), against a bar of 10% and 69% for predicting no change", "least_change_taken_as_resolved": "17%"}}, "failed": {"refractive index": "an error in a change of 76%, against a bar of 3.5% and 18% for predicting no change"}}, "atoms_in_the_cell": {"H": 34, "Si": 88}, "density_g_per_cm3": 2.238, "youngs_modulus_gpa": 90.385, "mean_coordination": 4.023, "mean_bond_length_angstrom": 2.317, "formation_energy_ev_per_atom": 0.229, "pressure_gpa": 5.715, "static_dielectric_constant": 12.634, "refractive_index": 3.83, "bulk_modulus_gpa": 71.732, "shear_modulus_gpa": 35.033, "electronic_dielectric_constant": 11.248, "hse06_gap_between_levels_at_gamma_ev": 0.863, "failures": [], "structure_from_the_learned_potential": {"cubic_cell_side_angstrom": 12.296, "positions_angstrom": {"H": [[9.562, 10.311, 7.134], [0.891, 8.297, 2.99], [5.874, 1.903, 6.597], [3.657, 6.604, 4.864], [1.779, 7.346, 9.018], [2.819, 9.649, 7.354], [1.917, 2.178, 0.021], [3.654, 7.468, 8.35], [1.548, 4.035, 6.559], [11.144, 5.539, 6.062], [4.143, 1.59, 0.13], [3.345, 5.395, 6.478], [6.023, 8.56, 5.84], [9.1, 10.677, 1.832], [3.452, 3.203, 0.836], [1.572, 5.867, 5.94], [0.69, 5.569, 9.482], [4.004, 8.423, 5.813], [2.674, 5.377, 11.472], [12.161, 3.665, 11.776], [4.459, 2.026, 2.771], [1.892, 4.061, 8.734], [5.891, 1.292, 10.929], [12.286, 10.11, 4.313], [5.577, 8.167, 12.192], [11.096, 9.274, 5.904], [3.14, 4.448, 4.643], [9.912, 2.287, 7.472], [6.384, 12.168, 7.178], [5.879, 2.037, 8.748], [0.11, 7.28, 7.121], [0.888, 9.601, 6.797], [8.465, 10.728, 0.318], [11.965, 3.717, 8.053]], "Si": [[10.587, 0.01, 9.403], [2.114, 3.974, 3.687], [11.877, 2.334, 5.156], [7.607, 1.972, 3.427], [10.868, 10.375, 10.647], [5.757, 11.561, 1.301], [11.609, 5.586, 10.027], [6.533, 7.245, 8.649], [11.753, 9.829, 7.103], [1.529, 1.007, 7.61], [0.565, 3.06, 7.07], [5.302, 11.139, 7.3], [2.625, 4.223, 1.495], [11.785, 6.372, 12.238], [4.24, 11.761, 9.301], [1.111, 8.452, 9.742], [2.595, 10.235, 9.876], [8.839, 7.557, 5.274], [11.048, 3.523, 10.734], [3.461, 9.485, 2.304], [11.761, 12.093, 7.422], [11.768, 1.39, 10.759], [8.791, 1.112, 12.147], [2.627, 8.907, 6.083], [1.689, 1.26, 11.18], [1.785, 12.196, 2.866], [10.77, 0.407, 5.412], [9.826, 5.941, 6.629], [4.393, 4.513, 7.035], [1.034, 7.241, 5.965], [8.989, 3.418, 11.795], [3.848, 5.203, 10.571], [9.229, 4.504, 1.519], [9.372, 10.119, 3.17], [5.924, 10.851, 3.598], [6.521, 7.736, 0.987], [3.445, 11.631, 1.355], [4.12, 8.943, 11.089], [5.705, 4.286, 11.532], [8.358, 0.439, 9.943], [8.466, 7.672, 12.088], [3.797, 6.157, 1.6], [0.116, 10.267, 0.088], [6.774, 9.469, 8.029], [0.884, 8.139, 12.046], [0.413, 4.625, 1.1], [7.875, 10.915, 4.732], [0.205, 5.297, 3.341], [4.267, 11.446, 5.169], [4.637, 6.585, 3.756], [8.453, 9.551, 6.467], [11.283, 11.108, 3.857], [2.462, 10.33, 4.228], [11.112, 3.109, 1.801], [5.509, 2.08, 12.134], [3.328, 3.719, 8.936], [2.054, 11.383, 11.789], [11.246, 8.759, 9.04], [10.045, 7.902, 3.295], [5.575, 8.657, 2.94], [10.775, 3.871, 3.939], [7.332, 2.27, 8.925], [9.907, 6.69, 1.257], [6.486, 7.302, 5.177], [12.289, 7.517, 3.89], [4.457, 7.206, 9.577], [6.377, 5.697, 6.895], [12.072, 11.72, 1.822], [8.399, 4.167, 3.74], [8.84, 9.836, 11.488], [5.403, 2.674, 3.729], [6.132, 4.826, 3.283], [3.027, 1.438, 9.338], [7.567, 4.241, 10.197], [3.026, 1.052, 5.799], [5.445, 10.867, 11.222], [2.968, 8.047, 0.626], [8.502, 2.302, 6.975], [10.956, 1.083, 0.662], [7.054, 1.171, 1.304], [10.102, 6.749, 8.792], [8.177, 4.421, 6.146], [1.585, 1.793, 4.15], [7.355, 10.625, 9.966], [5.979, 5.518, 1.121], [4.736, 2.561, 5.911], [8.186, 6.504, 10.048], [8.5, 0.764, 5.212]]}}, "structure_relaxed_by_dft": {"cubic_cell_side_angstrom": 12.296, "positions_angstrom": {"H": [[9.566, 10.314, 7.087], [0.94, 8.292, 3.048], [5.887, 1.928, 6.628], [3.595, 6.643, 4.867], [1.781, 7.415, 9.025], [2.824, 9.634, 7.394], [1.859, 2.246, 0.012], [3.614, 7.406, 8.334], [1.659, 3.928, 6.532], [11.101, 5.496, 6.073], [4.141, 1.629, 0.23], [3.294, 5.383, 6.443], [6.02, 8.567, 5.795], [9.232, 10.65, 1.775], [3.425, 3.273, 0.676], [1.505, 5.809, 6.025], [0.714, 5.638, 9.422], [4.005, 8.411, 5.819], [2.686, 5.364, 11.472], [12.262, 3.683, 11.76], [4.448, 2.039, 2.811], [1.9, 4.095, 8.76], [5.873, 1.281, 10.986], [0.023, 10.127, 4.364], [5.564, 8.24, 12.211], [11.104, 9.223, 5.914], [3.245, 4.405, 4.549], [9.894, 2.272, 7.495], [6.416, 12.166, 7.156], [5.837, 1.987, 8.766], [0.071, 7.264, 7.192], [0.892, 9.588, 6.853], [8.313, 10.697, 0.315], [12.072, 3.706, 8.082]], "Si": [[10.574, 0.009, 9.4], [2.158, 3.958, 3.638], [11.882, 2.349, 5.168], [7.645, 2.044, 3.455], [10.833, 10.396, 10.677], [5.788, 11.606, 1.284], [11.63, 5.573, 9.969], [6.503, 7.264, 8.648], [11.746, 9.813, 7.115], [1.538, 0.947, 7.61], [0.617, 3.018, 7.068], [5.314, 11.149, 7.286], [2.576, 4.21, 1.424], [11.779, 6.391, 12.179], [4.242, 11.769, 9.308], [1.083, 8.507, 9.743], [2.551, 10.285, 9.879], [8.854, 7.537, 5.236], [11.133, 3.516, 10.728], [3.473, 9.465, 2.358], [11.741, 12.078, 7.419], [11.778, 1.371, 10.748], [8.813, 1.137, 12.138], [2.622, 8.883, 6.118], [1.699, 1.275, 11.199], [1.813, 12.205, 2.873], [10.767, 0.417, 5.413], [9.79, 5.931, 6.639], [4.355, 4.532, 7.024], [1.011, 7.205, 6.044], [9.051, 3.453, 11.753], [3.87, 5.195, 10.576], [9.194, 4.505, 1.5], [9.421, 10.094, 3.132], [5.938, 10.81, 3.545], [6.506, 7.726, 0.972], [3.48, 11.608, 1.38], [4.071, 8.963, 11.071], [5.737, 4.288, 11.536], [8.344, 0.432, 9.954], [8.462, 7.647, 12.094], [3.702, 6.159, 1.55], [0.102, 10.308, 0.101], [6.774, 9.466, 7.985], [0.859, 8.181, 12.054], [0.369, 4.671, 1.087], [7.898, 10.904, 4.667], [0.246, 5.286, 3.344], [4.285, 11.44, 5.145], [4.511, 6.495, 3.716], [8.456, 9.541, 6.419], [11.302, 11.104, 3.886], [2.455, 10.311, 4.265], [11.11, 3.145, 1.806], [5.509, 2.099, 12.184], [3.333, 3.718, 8.938], [2.065, 11.408, 11.825], [11.195, 8.776, 9.064], [10.102, 7.877, 3.284], [5.612, 8.58, 2.97], [10.785, 3.888, 3.956], [7.292, 2.239, 8.921], [9.929, 6.664, 1.238], [6.481, 7.308, 5.111], [0.038, 7.494, 3.932], [4.423, 7.206, 9.575], [6.337, 5.718, 6.884], [12.08, 11.754, 1.851], [8.399, 4.237, 3.778], [8.805, 9.823, 11.51], [5.42, 2.682, 3.749], [6.132, 4.843, 3.305], [3.021, 1.439, 9.335], [7.586, 4.215, 10.175], [3.035, 1.034, 5.795], [5.474, 10.832, 11.204], [2.95, 8.086, 0.622], [8.483, 2.288, 6.979], [10.969, 1.117, 0.673], [7.1, 1.218, 1.332], [10.086, 6.75, 8.794], [8.135, 4.413, 6.164], [1.59, 1.802, 4.158], [7.377, 10.603, 9.926], [5.904, 5.525, 1.135], [4.736, 2.558, 5.933], [8.163, 6.489, 10.035], [8.486, 0.764, 5.2]]}}, "run_times": ["melt and quenches on learned NEPs in LAMMPS, and an anneal on PET-MAD-S 1.6, 6 runs (121 to 122 atoms): 10,689 to 10,992 s each on 4 vCPUs (AMD EPYC).", "r²SCAN+rVV10 relaxation in VASP, 6 runs (121 to 122 atoms): 195 to 485 s each on 16 vCPUs (AMD EPYC).", "r²SCAN response to a field in VASP, 4 runs (121 to 122 atoms): 528 to 1,389 s each on 16 vCPUs (AMD EPYC, Intel Xeon).", "r²SCAN+rVV10 force constants in VASP, 4 runs (121 to 122 atoms): 376 to 593 s each on 16 vCPUs (AMD EPYC, Intel Xeon).", "r²SCAN+rVV10 elastic constants in VASP, 6 runs (121 to 122 atoms): 534 to 770 s each on 16 vCPUs (AMD EPYC, Intel Xeon).", "HSE06 levels in VASP, 4 runs (121 to 122 atoms): 48 to 82 s each on 16 vCPUs (AMD EPYC, Intel Xeon).", "r²SCAN optical spectrum in VASP, 4 runs (121 to 122 atoms): 264 to 502 s each on 16 vCPUs (AMD EPYC)."]}